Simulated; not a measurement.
{"formula": "AgZnVO4", "space_group": "I-4", "property": "point defect", "of": {"defect": "V vacancy"}, "method": {"name": "r²SCAN supercell at one k-point, searched from several starting structures in PBEsol, corrected for its size, and set against HSE06's band edges", "program": "VASP 6.6.1, with our DFT code for the band edges and the permittivity, and pydefect 0.10.1 for the correction"}, "notes": ["Charges from +3 to −5 were calculated, in a supercell of 56 atoms whose images lie 10.2 Å apart. There, at one mean-value k-point, away from Γ, VASP relaxed 60 defect structures with PBEsol, and then, with r²SCAN, the best at each charge that the defect held. A relaxation stops, often at its first step in the second functional, once it is predicted to gain under 4 meV more in the first or 8 meV in the second, and that gain is counted. One that runs out of steps may have up to 50 meV left. The size correction (after Kumagai and Oba) uses a static permittivity of 7.2 to 9.7 by axis.", "Each charge's spin was chosen at a k-point that splits degenerate levels, and in PBEsol unless another came close there, so a higher one may be the true one. Only the nearest neighbours are listed, so longer bonds may be left out.", "The remaining notes are on the crystal's structure and ground state.", "r²SCAN puts Cu's and Ag's filled d levels too high, so such a compound's gap is typically 0.8 to 1.5 eV too narrow, and can close."], "caution": "Some of these results are doubtful; see the notes after them.", "values": {"stable_charges": null, "transition_levels": null, "formation_energy_with_fermi_level_at_valence_band_top_eV": null, "formation_energy_with_fermi_level_in_mid_gap_eV": null}, "structure": {"cell": {"a": 5.113, "c": 8.162}, "sites": [["Ag", "2a", 0, 0, 0], ["Zn", "2b", 0, 0, 0.5], ["V", "2c", 0, 0.5, 0.25], ["O", "8g", 0.1582, 0.2746, 0.3704]], "relaxed_in": "r²SCAN", "starting_structure": "a calculated one from the Alexandria database"}, "ground_state": {"method": "r²SCAN", "program": "our DFT code", "energy_above_hull_meV_per_atom": 19, "magnetic_order": "none"}, "notes_on_the_results": {"notes": ["The band edges are HSE06's, by our DFT code, 3.8 eV apart. Aligned by the mean electrostatic potential, HSE06's valence-band top lies 0.79 eV below r²SCAN's, and its conduction-band bottom 0.55 eV above r²SCAN's, whose gap is 2.43 eV with the supercell's settings. Unless it is said below, a deep level stays put while those edges move, so its depth changes by that edge's shift.", "The defect's levels aren't settled, since at a charge of 0 a run didn't finish or didn't settle, and at a charge of −5 the whole cell rearranged. Started from the same rearrangement, the perfect supercell gains nothing that matters in PBEsol, so the rearrangement is the defect's own, and reaches too far for this cell.", "The study goes on without counting those runs of the defect, so none of the numbers below is settled. That leaves no calculated state at a charge of 0 and −5, though one there may be stable. It may lie far lower, so any formation energy below may be far too high, and any charge beyond those that were calculated is a guess. As the Fermi level rises through the gap, the defect's charge goes from +2 to +1, then −1, then −2, then −3. (+2/+1) lies 0.42 eV above the valence-band top and 3.35 eV below the conduction-band bottom. (+1/−1) isn't settled: at a charge of 0, a state that holds its hole may be missing. Whatever that state's energy, the charges +1 and −1 cross 1.83 eV above the valence-band top and 1.93 eV below the conduction-band bottom, so the acceptor level is at least that deep. The charge of +1 may not be stable at all, since the state at a charge of 0 may lie lower. (−1/−2) lies 2.47 eV above the valence-band top and 1.30 eV below the conduction-band bottom. (−2/−3) lies 3.06 eV above the valence-band top and 0.71 eV below the conduction-band bottom.", "At a charge of −3, with two unpaired electrons and 87% of the atoms' spin on four O and three Ag, one Ag atom nearby moves 1.4 Å towards the site, and then has 3 O at 2.05 to 2.27 Å, while 3 other Ag atoms move 1.2 to 1.3 Å towards the site. At a charge of −2, with three unpaired electrons and 93% of the atoms' spin on four O and four Ag, one Ag atom nearby moves 1.3 Å towards the site, and then has 3 O at 2.04 to 2.25 Å, while 3 other Ag atoms move 1.3 Å towards the site. At a charge of −1, with two unpaired electrons and 87% of the atoms' spin on four O and three Ag, one Ag atom nearby moves 1.3 Å towards the site, and then has 3 O at 2.04 to 2.35 Å, while 2 other Ag atoms move 0.9 to 1.2 Å towards the site, and two O have formed a bond of 1.44 Å. At a charge of +1, with two unpaired electrons and 88% of the atoms' spin on four O, its 4 nearest O (at first 1.72 Å away) move about 0.15 Å inwards, and 4 atoms have between them formed 2 O–O bonds of 1.34 Å. At a charge of +2, with three unpaired electrons and 69% of the atoms' spin on four O, one O atom nearby moves 1.0 Å, and then has 1 O at 1.31 Å, while 3 other O atoms move 0.9 Å, and 4 atoms have between them formed 2 O–O bonds of 1.32 Å.", "Formation energy, not settled: 5.11 eV with the Fermi level in mid-gap (2.91 eV at the valence-band top and 1.22 eV at the conduction-band bottom), with a chemical potential, counted from the element at 0 K, of −7.32 eV for V, in equilibrium with elemental Ag, solid Ag₃VO₄ from the Materials Project, solid Zn₃V₂O₈ from the Materials Project and solid Zn₂V₂O₇ from the Materials Project. By these energies the crystal can't form from O₂ at 1000 K and 1 bar (−1.10 eV for O), so, of the growths that its competing phases allow, the one that needs the least of that gas is taken, whether or not it is the best. These energies put the crystal 19 meV per atom above its competing phases of other formulas, which is within the functional's error, so it is taken as level with them, which narrows the chemical potentials' range or fixes them.", "At a charge of −2 the defect can capture a hole from the valence-band top, which frees 2.47 eV. Its luminescence isn't settled, since its levels aren't, so these numbers are only for information. The atoms then rearrange, by 23.6 amu^½ Å in mass-weighted distance, and give 0.85 eV to phonons, so the emission peaks at 1.62 eV. Of that relaxation, 0.27 eV is the correction for the cell's size, mostly for the ions' polarisation beyond it. The motion and its forces are only those within the cell. An atom moves by 1.5 Å or more, so that distance is too long if a like site lies nearer. By the forces that set off that motion, the phonons' mean energy is 31 meV, and so the Huang–Rhys factor is 28. That makes the band 0.38 eV wide at half its height in the cold, and 0.52 eV at 300 K. The two states' parabolas cross 0.77 eV up, which is the classical barrier to capture without light. Any error in HSE06's gap passes into these energies.", "At a charge of −5 at least one starting structure didn't settle, or rearranged the whole cell, and is left out. At a charge of −3 or above, the vacancy's holes can bond the anions around it in many ways. So further starting structures brought those anions together, or moved one towards the empty site. The most promising new structures, if any, were also relaxed in r²SCAN, and count where it finds them clearly lower. A still lower one isn't ruled out.", "These further numbers aren't settled. A state at a charge of −5 isn't counted, since the whole cell rearranged. If it is counted, then by r²SCAN's own states, at +3, +2, +1, −1, −2, −3, −4 and −5, (−3/−5) lies 0.12 eV below the conduction-band bottom."], "on_the_method": {"known_error": "This sort of defect wasn't checked systematically, but donors' levels deeper than 0.1 eV were 0.4 eV from measured ones on average, and anion vacancies' 0.6 eV; formation energies were 0.5 eV off for Schottky and Frenkel pairs, nearly all in halides, and a like calculation of neutral oxygen vacancies was 0.8 eV off."}}, "run_times": {"this_property": ["Our DFT code, r²SCAN single point (7 atoms, 5×5×5 k-mesh): 8 s on 4 vCPUs (Intel Xeon).", "Our DFT code, HSE06 single point with band energies (7 atoms, 5×5×5 k-mesh, bands at 3 k-points): 27 s on 16 vCPUs (AMD EPYC).", "Our DFT code, r²SCAN single point with band energies (7 atoms, 6×6×6 k-mesh, bands at 4 k-points): 11 s on 4 vCPUs (Intel Xeon).", "Our DFT code, r²SCAN DFPT Γ-point phonons, permittivity and Born charges with their ground state (7 atoms, 128 k-points, further k-points of its own for the field's response): 17 s on 16 vCPUs (AMD EPYC).", "pydefect, finite-size charge corrections, 71 runs: 1 to 4 s each on 4 vCPUs, summing to 2.5 min.", "Its runs, timed or not, include those on the perfect crystal, and any on an element, but not those behind its hull of competing phases."]}}